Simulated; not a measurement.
{"subject": "A step of wet etching: the Si–C bond of Si(OH)₃–CH₃, attacked in water by H₃O⁺ (hydrolysis), with 4 further water molecules", "context": "The cluster is a free molecule that stands for one site of a low-k organosilicate, with no lattice to hold it. The etchant is met in acid baths. Clusters and etchants are crossed systematically, so this needn't be a workable etch, and one step's rate isn't a film's etch rate.", "cluster_smiles": "O[Si:1](O)(O)[CH3:2]", "etchant_smiles": "[OH3+:3]", "numbered_atoms": "1 is the centre, 2 leaves it, and 3 or an atom like it attacks. Protons on N, O, S and halogens are free to move, so the names are of the starting forms.", "total_charge": 1, "method": {"search": "A learned potential (OrbMol-v2), with a correction for the solvent that we fitted to DFT, searched at random for the complexes, intermediates and saddles, with protons passing directly or by way of the other molecules. It kept only paths on which the named etchant breaks the named bond, though a water may bind the centre too, and which leave the cluster's other bonds whole. So an attack by another of the molecules, on another bond or on a capping group may be faster. Most of that search ran on a quicker network that we taught to copy the potential, which then refined the lowest. All structures are closed shells, so no path by way of radicals, or of the solid's own electrons and holes, was searched.", "structures_and_vibrations": "B3LYP-D4 in PySCF, in a C-PCM continuum of water with SMD's radii (but at least 2 Å for metals), then converged the lowest candidates, followed each saddle downhill to both its ends by relaxations in short steps, and gave the vibrations, by differences of its forces. Its basis is def2-SVP on H to F, and def2-TZVP on heavier atoms without the main groups' f functions, with diffuse functions on N, chalcogens and halogens. Every structure, vibration and energy here is from DFT or beyond. ", "energies": "Final energies are single points by PySCF, in the def2-TZVPD basis with density fitting, in SMD's continuum of water at 25 °C, with SMD18's radii for Br and I and at least 2 Å for each metal. Elements past Kr have def2's scalar-relativistic core potentials, and there is no other relativity, no spin–orbit coupling and no counterpoise correction. The second continuum is C-PCM, with 1.2 times the van der Waals radii (1.32 Å for H, and at least 2.4 Å for metals) and no surface tensions. The values in a vacuum are on the same structures. There most ions with two or more negative charges don't bind their last electrons, which only the basis holds in. CCSD(T) is a composite estimate of its basis limit in a vacuum, with ωB97M-V's solvation energy added: Hartree–Fock in quadruple zeta, MP2's correlation extrapolated from triple and quadruple zeta (both by PySCF), and Psi4's DLPNO-CCSD(T) less its local MP2 in triple zeta, with its normal cut-offs, but for a tight one on pairs and looser ones on triples. The bases are jun-cc-pV(n+d)Z for H, B to F and Al to Cl, cc-pwCVnZ for the d block, and aug-cc-pwCVnZ less its highest diffuse shell for the heavier p block, with core potentials from Cu on. The d block's outer cores and the heavier p block's d shells are correlated, and other cores are frozen. On 14 small reactions of ours, the local approximation was 0.014 eV (0.6% of their mean size) from canonical CCSD(T) on average, and at most 0.04 eV (3%), and bound every complex a little too weakly.", "charges_and_bond_orders": "Charges, Wiberg's bond orders (both in intrinsic atomic orbitals) and frontier levels are ωB97M-V's in SMD. Atoms are numbered by their lines in that point's own structure, and angles are in degrees.", "free_energies": "A free energy adds to each method's energy the zero-point and thermal terms of a rigid rotor and harmonic oscillator, with Grimme's free-rotor entropy for soft modes, at 1 mol/L. Each state is the lowest arrangement that was found for it, with no symmetry number or entropy of conformers, so values are for one bond. Changes of conformer and of hydrogen bonds, the moves of protons away from an intermediate's centre or within the reactants' and products' complexes, and a metal's uptake of water are all taken to be fast.", "barriers_and_rates": "The barrier is the largest rise in free energy along the path, from the separate reactants, their complex, or any intermediate that is reached before that rise's top. B3LYP-D4, with estimated thermal terms, judges which minima off the path are so reached. But where such a minimum seemed deep enough to raise the barrier, and its way in lay within about 30 kJ/mol of that top, ωB97M-V at 25 °C settles it for all methods. Every method's barrier is along the path that is lowest by ωB97M-V, which needn't be its own lowest. Rates are Eyring's, with no tunnelling or recrossing. The continuum is that of pure water at 25 °C at every temperature, which is a rough stand-in for a hot or concentrated bath, and its own entropy is counted in the energy. Bringing molecules together costs a gas's entropy here, so a barrier from the separate reactants probably grows too fast with temperature, by roughly 15 kJ/mol in 100 K, and these rates give no reliable activation energy."}, "known_errors": "These calculations missed their check against measurements, in every method. On 31 measured rates of molecules in water, ωB97M-V's barriers are 13 kJ/mol (17%) off on average, which is over a hundredfold in rate. It orders 49 of 53 clearly different pairs of molecules' rates rightly, but its differences are about as far off as the measured ones are large. Against 19 etch rates of Si, Ge and their compounds, each taken as one site's barrier, it's 27 kJ/mol (30%) off, and orders only 16 of 21 clear pairs rightly, so it doesn't predict selectivities. Its 22 activation energies are 30 kJ/mol (51%) too low on average. No molecule tested an oxidation, fluoride's attack on Si, or any bond of Si or Ge but Si–O, and nothing tested HfO₂, ZrO₂, a low-k film or any III–V compound but AlN. H₃O⁺ has to stay beside the bond, and one of its own few waters attacks, so its barrier is probably higher than in a bath. Water's own path also runs in such a bath, so a barrier above water's doesn't mean that this etchant slows the step. In our own tests, three new searches in place of the one, with an earlier and less thorough way of following them up, moved 102 barriers by 4 kJ/mol (6%) on average, 13 of them by over 10, and by at most 26. Converging and vibrating the structures again in a triple-zeta basis on every atom moved 21 smaller cases' barriers by 1.2 kJ/mol (1.4%) on average, and by at most 4. The forces leave out the grid's response. Adding it, on a finer grid, moved 34 structures' free energies by 0.3 kJ/mol on average (0.4% of a typical barrier), and by at most 3.", "separate_reactants": {"about": "The zero of every level is the cluster alone at 1 mol/L, and the etchant together with its waters at 1 mol/L, each in the continuum.", "cluster": {"centre": "Si2", "centre's_charge": 1.86, "centre's_neighbours": [{"atoms": "Si2–C1", "group": "CH₃, which leaves", "length_ang": 1.842, "bond_order": 0.79, "charge": -0.95}, {"atoms": "Si2–O3", "group": "OH", "length_ang": 1.65, "bond_order": 0.74, "charge": -0.92, "hydrogen_bonds_accepted": 0, "angle_from_the_leaving_atom": 114}, {"atoms": "Si2–O4", "group": "OH", "length_ang": 1.65, "bond_order": 0.74, "charge": -0.92, "hydrogen_bonds_accepted": 0, "angle_from_the_leaving_atom": 114}, {"atoms": "Si2–O5", "group": "OH", "length_ang": 1.651, "bond_order": 0.75, "charge": -0.92, "hydrogen_bonds_accepted": 0, "angle_from_the_leaving_atom": 106}], "highest_filled_eV": -11.13, "lowest_empty_eV": 0.699}, "etchant_with_its_waters": {"molecules": "H₃O⁺ + 4 H₂O", "highest_filled_eV": -11.973}}, "mechanism": "dissociative: the bond breaks before the new group binds", "lowest_path_found": [{"point": "the reactants' complex", "molecules": "SiCH₆O₃ + H₃O⁺ + 4 H₂O", "free_energy_at_25_C_kJ_per_mol": {"ωB97M-V": 23.1, "PBE0-D3(BJ)": 14.5, "r²SCAN-D4": 15.4, "LC-ωPBE-D3(BJ)": 23.7, "CCSD(T)": 26.1, "ωB97M-V in C-PCM": 17.9}, "energy_without_thermal_terms_by_ωB97M-V_kJ_per_mol": -43.0, "centre": "Si2", "centre's_charge": 1.85, "centre's_neighbours": [{"atoms": "Si2–C5", "group": "CH₃, which leaves", "length_ang": 1.838, "bond_order": 0.82, "charge": -0.94}, {"atoms": "Si2–O1", "group": "OH", "length_ang": 1.658, "bond_order": 0.71, "charge": -0.88, "hydrogen_bonds_accepted": 1, "angle_from_the_leaving_atom": 114}, {"atoms": "Si2–O3", "group": "OH", "length_ang": 1.672, "bond_order": 0.68, "charge": -0.87, "hydrogen_bonds_accepted": 1, "angle_from_the_leaving_atom": 111}, {"atoms": "Si2–O4", "group": "OH", "length_ang": 1.628, "bond_order": 0.81, "charge": -0.93, "hydrogen_bonds_accepted": 0, "angle_from_the_leaving_atom": 110}]}, {"point": "saddle 1", "what": "Between the two ends of its descents, Si2–C5 breaks and H21 moves from O7 to C5.", "unstable_mode_per_cm": "746i", "that_mode_mostly_changes": ["O7–H21", "C5–H21"], "free_energy_at_25_C_kJ_per_mol": {"ωB97M-V": 167.6, "PBE0-D3(BJ)": 159.9, "r²SCAN-D4": 151.4, "LC-ωPBE-D3(BJ)": 169.0, "CCSD(T)": 175.5, "ωB97M-V in C-PCM": 165.4}, "energy_without_thermal_terms_by_ωB97M-V_kJ_per_mol": 120.1, "centre": "Si2", "centre's_charge": 1.92, "centre's_neighbours": [{"atoms": "Si2–C5", "group": "CH₄, which leaves", "length_ang": 1.998, "bond_order": 0.44, "charge": -0.93}, {"atoms": "Si2–O1", "group": "OH", "length_ang": 1.613, "bond_order": 0.82, "charge": -0.93, "hydrogen_bonds_accepted": 0, "angle_from_the_leaving_atom": 109}, {"atoms": "Si2–O3", "group": "OH", "length_ang": 1.61, "bond_order": 0.82, "charge": -0.92, "hydrogen_bonds_accepted": 0, "angle_from_the_leaving_atom": 102}, {"atoms": "Si2–O4", "group": "OH", "length_ang": 1.611, "bond_order": 0.82, "charge": -0.92, "hydrogen_bonds_accepted": 0, "angle_from_the_leaving_atom": 109}], "other_changing_bonds": [{"atoms": "C5–H21", "length_ang": 1.269, "bond_order": 0.53}, {"atoms": "O7–H21", "length_ang": 1.456, "bond_order": 0.23}], "other_imaginary_modes_counted_as_real_per_cm": ["130i"]}, {"point": "intermediate 1", "what": "an intermediate with the bond broken and nothing in its place", "molecules": "SiH₃O₃⁺ + CH₄ + 5 H₂O", "free_energy_at_25_C_kJ_per_mol": {"ωB97M-V": 124.3, "PBE0-D3(BJ)": 120.6, "r²SCAN-D4": 110.0, "LC-ωPBE-D3(BJ)": 130.6, "CCSD(T)": 130.9, "ωB97M-V in C-PCM": 118.1}, "energy_without_thermal_terms_by_ωB97M-V_kJ_per_mol": 89.5, "centre": "Si2", "centre's_charge": 1.98, "centre's_neighbours": [{"atoms": "Si2–C5", "group": "CH₄, which leaves", "length_ang": 3.066, "bond_order": 0, "charge": -0.69}, {"atoms": "Si2–O1", "group": "OH", "length_ang": 1.566, "bond_order": 0.99, "charge": -0.92, "hydrogen_bonds_accepted": 0, "angle_from_the_leaving_atom": 91}, {"atoms": "Si2–O3", "group": "OH", "length_ang": 1.573, "bond_order": 0.95, "charge": -0.89, "hydrogen_bonds_accepted": 0, "angle_from_the_leaving_atom": 91}, {"atoms": "Si2–O4", "group": "OH", "length_ang": 1.565, "bond_order": 0.99, "charge": -0.91, "hydrogen_bonds_accepted": 0, "angle_from_the_leaving_atom": 93}], "imaginary_modes_counted_as_real_per_cm": ["23i"]}, {"point": "saddle 2", "what": "Between the two ends of its descents, H13 moves from O4 to O10.", "unstable_mode_per_cm": "303i", "that_mode_mostly_changes": ["O10–H13", "O4–H13"], "free_energy_at_25_C_kJ_per_mol": {"ωB97M-V": 124.4, "PBE0-D3(BJ)": 119.9, "r²SCAN-D4": 109.1, "LC-ωPBE-D3(BJ)": 130.2, "CCSD(T)": 131.4, "ωB97M-V in C-PCM": 119.8}, "energy_without_thermal_terms_by_ωB97M-V_kJ_per_mol": 91.3, "note": "By ωB97M-V, with the thermal terms, it lies under a neighbouring minimum, and so is no barrier from that side.", "centre": "Si2", "centre's_charge": 1.97, "centre's_neighbours": [{"atoms": "Si2–C5", "group": "CH₄, which leaves", "length_ang": 3.092, "bond_order": 0, "charge": -0.69}, {"atoms": "Si2–O1", "group": "OH", "length_ang": 1.573, "bond_order": 0.96, "charge": -0.92, "hydrogen_bonds_accepted": 0, "angle_from_the_leaving_atom": 90}, {"atoms": "Si2–O3", "group": "OH", "length_ang": 1.577, "bond_order": 0.94, "charge": -0.89, "hydrogen_bonds_accepted": 0, "angle_from_the_leaving_atom": 91}, {"atoms": "Si2–O4", "group": "OH", "length_ang": 1.556, "bond_order": 1.04, "charge": -0.94, "hydrogen_bonds_accepted": 0, "angle_from_the_leaving_atom": 93}], "other_changing_bonds": [{"atoms": "O4–H13", "length_ang": 1.153, "bond_order": 0.47}, {"atoms": "O10–H13", "length_ang": 1.265, "bond_order": 0.36}]}, {"point": "intermediate 2", "what": "an intermediate with the bond broken and nothing in its place", "molecules": "SiH₂O₃ + CH₄ + H₃O⁺ + 4 H₂O", "free_energy_at_25_C_kJ_per_mol": {"ωB97M-V": 130.7, "PBE0-D3(BJ)": 127.2, "r²SCAN-D4": 117.6, "LC-ωPBE-D3(BJ)": 137.7, "CCSD(T)": 135.5, "ωB97M-V in C-PCM": 131.8}, "energy_without_thermal_terms_by_ωB97M-V_kJ_per_mol": 90.6, "centre": "Si2", "centre's_charge": 1.93, "centre's_neighbours": [{"atoms": "Si2–C5", "group": "CH₄, which leaves", "length_ang": 3.171, "bond_order": 0, "charge": -0.68}, {"atoms": "Si2–O1", "group": "O", "length_ang": 1.544, "bond_order": 1.16, "charge": -1.02, "hydrogen_bonds_accepted": 1, "angle_from_the_leaving_atom": 92}, {"atoms": "Si2–O3", "group": "OH", "length_ang": 1.585, "bond_order": 0.91, "charge": -0.9, "hydrogen_bonds_accepted": 0, "angle_from_the_leaving_atom": 91}, {"atoms": "Si2–O4", "group": "OH", "length_ang": 1.583, "bond_order": 0.92, "charge": -0.91, "hydrogen_bonds_accepted": 0, "angle_from_the_leaving_atom": 90}]}, {"point": "held point 1", "what": "No lower saddle was found for this part, in which Si2–O6 forms, H13 moves from O10 to O4 and H19 moves from O6 to O9. In its place this is the structure relaxed with Si2–O6 held apart, from which DFT falls to the bonded side when it's let go.", "force_left_on_that_bond_eV_per_ang": 0.01, "free_energy_at_25_C_kJ_per_mol": {"ωB97M-V": 143.6, "PBE0-D3(BJ)": 142.1, "r²SCAN-D4": 132.2, "LC-ωPBE-D3(BJ)": 152.4, "CCSD(T)": 148.6, "ωB97M-V in C-PCM": 138.2}, "energy_without_thermal_terms_by_ωB97M-V_kJ_per_mol": 98.3, "centre": "Si2", "centre's_charge": 1.94, "centre's_neighbours": [{"atoms": "Si2–C5", "group": "CH₄, which leaves", "length_ang": 3.197, "bond_order": 0, "charge": -0.69}, {"atoms": "Si2–O1", "group": "OH", "length_ang": 1.6, "bond_order": 0.86, "charge": -0.87, "hydrogen_bonds_accepted": 0, "angle_from_the_leaving_atom": 88}, {"atoms": "Si2–O3", "group": "OH", "length_ang": 1.583, "bond_order": 0.91, "charge": -0.9, "hydrogen_bonds_accepted": 0, "angle_from_the_leaving_atom": 88}, {"atoms": "Si2–O4", "group": "O", "length_ang": 1.534, "bond_order": 1.21, "charge": -1.02, "hydrogen_bonds_accepted": 1, "angle_from_the_leaving_atom": 93}, {"atoms": "Si2–O6", "group": "OH₂", "length_ang": 3.37, "bond_order": 0, "charge": -0.76, "hydrogen_bonds_accepted": 1, "angle_from_the_leaving_atom": 150}]}, {"point": "the products' complex", "molecules": "SiH₄O₄ + CH₄ + H₃O⁺ + 3 H₂O", "free_energy_at_25_C_kJ_per_mol": {"ωB97M-V": -63.3, "PBE0-D3(BJ)": -62.8, "r²SCAN-D4": -70.3, "LC-ωPBE-D3(BJ)": -60.4, "CCSD(T)": -62.9, "ωB97M-V in C-PCM": -63.1}, "energy_without_thermal_terms_by_ωB97M-V_kJ_per_mol": -115.5, "centre": "Si2", "centre's_charge": 1.97, "centre's_neighbours": [{"atoms": "Si2–C5", "group": "CH₄, which leaves", "length_ang": 4.306, "bond_order": 0, "charge": -0.67}, {"atoms": "Si2–O1", "group": "OH", "length_ang": 1.616, "bond_order": 0.79, "charge": -0.93, "hydrogen_bonds_accepted": 0}, {"atoms": "Si2–O3", "group": "OH", "length_ang": 1.644, "bond_order": 0.71, "charge": -0.89, "hydrogen_bonds_accepted": 1}, {"atoms": "Si2–O4", "group": "OH", "length_ang": 1.643, "bond_order": 0.71, "charge": -0.88, "hydrogen_bonds_accepted": 1}, {"atoms": "Si2–O9", "group": "OH", "length_ang": 1.632, "bond_order": 0.76, "charge": -0.91, "hydrogen_bonds_accepted": 0}], "imaginary_modes_counted_as_real_per_cm": ["3i"]}], "barrier": {"at_25_C_kJ_per_mol": {"ωB97M-V": 167.6, "PBE0-D3(BJ)": 159.9, "r²SCAN-D4": 151.4, "LC-ωPBE-D3(BJ)": 169.0, "CCSD(T)": 175.5, "ωB97M-V in C-PCM": 165.4}, "range_over_the_methods_kJ_per_mol": 24.1, "that_range_as_percent_of_ωB97M-V's_barrier": 14, "by_ωB97M-V_it_runs": "from the separate reactants to saddle 1", "its_parts_by_ωB97M-V_kJ_per_mol": {"energy_in_a_vacuum": 79.9, "the_continuum": 40.2, "zero_point_energy": -2.7, "thermal_enthalpy": -0.3, "minus_T_times_entropy": 50.5}, "the_same_rise_by_the_structures'_B3LYP-D4_kJ_per_mol": 162.9}, "rates": [{"celsius": 25, "barrier_by_ωB97M-V_kJ_per_mol": 167.6, "log10_of_the_rate_per_second_with_1_mol_per_L_of_etchant": {"ωB97M-V": -16.6, "PBE0-D3(BJ)": -15.2, "r²SCAN-D4": -13.7, "LC-ωPBE-D3(BJ)": -16.8, "CCSD(T)": -18.0, "ωB97M-V in C-PCM": -16.2}, "log10_of_the_dilute_rate_constant_from_the_separate_reactants_by_ωB97M-V_L_per_mol_s": -16.6}, {"celsius": 80, "barrier_by_ωB97M-V_kJ_per_mol": 177.2, "log10_of_the_rate_per_second_with_1_mol_per_L_of_etchant": {"ωB97M-V": -13.3, "PBE0-D3(BJ)": -12.2, "r²SCAN-D4": -10.9, "LC-ωPBE-D3(BJ)": -13.6, "CCSD(T)": -14.5, "ωB97M-V in C-PCM": -13.0}}, {"celsius": 160, "barrier_by_ωB97M-V_kJ_per_mol": 191.2, "log10_of_the_rate_per_second_with_1_mol_per_L_of_etchant": {"ωB97M-V": -10.1, "PBE0-D3(BJ)": -9.2, "r²SCAN-D4": -8.1, "LC-ωPBE-D3(BJ)": -10.3, "CCSD(T)": -11.1, "ωB97M-V in C-PCM": -9.8}}], "another_path": {"mechanism": "direct: no adduct of the new group was found to lie on the path", "points": ["the reactants' complex", {"point": "saddle 3", "what": "Between the two ends of its descents, Si2–O6 forms, Si2–C5 breaks and H21 moves from O7 to C5.", "unstable_mode_per_cm": "539i", "that_mode_mostly_changes": ["O7–H21", "C5–H21"], "free_energy_at_25_C_kJ_per_mol": {"ωB97M-V": 173.5, "PBE0-D3(BJ)": 165.4, "r²SCAN-D4": 155.6, "LC-ωPBE-D3(BJ)": 176.1, "CCSD(T)": 183.6, "ωB97M-V in C-PCM": 170.4}, "energy_without_thermal_terms_by_ωB97M-V_kJ_per_mol": 120.1, "centre": "Si2", "centre's_charge": 1.93, "centre's_neighbours": [{"atoms": "Si2–C5", "group": "CH₄, which leaves", "length_ang": 1.992, "bond_order": 0.45, "charge": -0.92}, {"atoms": "Si2–O1", "group": "OH", "length_ang": 1.614, "bond_order": 0.81, "charge": -0.9, "hydrogen_bonds_accepted": 1, "angle_from_the_leaving_atom": 109}, {"atoms": "Si2–O3", "group": "OH", "length_ang": 1.619, "bond_order": 0.8, "charge": -0.89, "hydrogen_bonds_accepted": 0, "angle_from_the_leaving_atom": 102}, {"atoms": "Si2–O4", "group": "OH", "length_ang": 1.605, "bond_order": 0.84, "charge": -0.92, "hydrogen_bonds_accepted": 0, "angle_from_the_leaving_atom": 110}], "other_changing_bonds": [{"atoms": "C5–H21", "length_ang": 1.244, "bond_order": 0.56}, {"atoms": "O7–H21", "length_ang": 1.506, "bond_order": 0.2}]}, "the products' complex"], "barrier_at_25_C_kJ_per_mol": {"ωB97M-V": 173.5, "PBE0-D3(BJ)": 165.4, "r²SCAN-D4": 155.6, "LC-ωPBE-D3(BJ)": 176.1, "CCSD(T)": 183.6, "ωB97M-V in C-PCM": 170.4}}, "net_reaction": {"about": "That bond's reaction with the neutral reagent, between separate molecules in the continuum with no explicit water, each at 1 mol/L but for water, which is pure. Against eight measured equilibria, ωB97M-V's net reactions are 28 kJ/mol (109%) too favourable for the four in which HF replaces a borate's OH, and 6 (47%) off on average for the rest.", "smiles": "C[Si](O)(O)O + O >> C + O[Si](O)(O)O", "free_energy_at_25_C_kJ_per_mol": {"ωB97M-V": -99.2, "PBE0-D3(BJ)": -93.7, "r²SCAN-D4": -103.7, "LC-ωPBE-D3(BJ)": -94.5, "CCSD(T)": -100.1, "ωB97M-V in C-PCM": -107.6}, "energy_without_thermal_terms_by_ωB97M-V_kJ_per_mol": -90.0}, "other_saddles_or_held_points": {"about": "These are the structures' own B3LYP-D4 energies, with no thermal terms, above the reactants' complex. None is on the paths above.", "list": [{"between": ["the reactants' complex", "intermediate 2"], "is_a_saddle": true, "energy_kJ_per_mol": 173.4, "changing_bonds_ang": ["Si–C 2.00", "C–H 1.25", "O–H 1.48", "O–H 1.56"]}]}, "starts_in_the_search": 8417, "doubts": ["Some of these results are doubtful; see the notes after them."], "series": ["Si–CH₃, with OH or F on the centre, in which what changes is the number of F groups on the centre", "Si–CH₃, with OH or OSiH₃ on the centre, in which what changes is the number of OSiH₃ groups on the centre", "Si–CH₃, with OH or CH₃ on the centre, in which what changes is the number of CH₃ groups on the centre", "Si(OH)₃ bound to an organic group, in which what changes is the group that leaves", "Si(OH)₃ bound to a bridging C, in which what changes is the group that leaves", "Si(OH)₃–CH₃ with each etchant"], "structures_ang": {"the separate cluster": ["C -1.303 -0.130 0.599", "Si 0.368 -0.042 -0.171", "O 1.531 -0.867 0.659", "O 0.465 -0.794 -1.636", "O 0.737 1.563 -0.290", "H -1.301 0.343 1.595", "H -1.620 -1.178 0.714", "H -2.048 0.391 -0.025", "H 1.711 -0.606 1.575", "H -0.128 -0.497 -2.342", "H 1.587 1.818 -0.679"], "the reactants' complex": ["O -1.790 -0.789 -0.014", "Si -1.336 -0.025 -1.414", "O 0.108 -0.768 -1.815", "O -1.124 1.544 -1.038", "C -2.550 -0.182 -2.786", "O 1.454 -1.843 2.067", "O 2.810 1.420 0.209", "O 2.187 -1.006 -0.221", "O -0.602 -0.098 2.363", "O 0.376 2.133 1.148", "H -1.916 -1.751 -0.030", "H 0.447 -0.653 -2.718", "H -0.568 1.808 -0.260", "H -3.499 0.309 -2.522", "H -2.161 0.288 -3.704", "H -2.754 -1.243 -3.003", "H 0.677 -1.269 2.290", "H 1.880 -1.393 0.689", "H 1.118 -2.753 2.069", "H 1.979 1.777 0.617", "H 3.501 1.523 0.882", "H 2.489 -0.029 -0.045", "H 1.383 -0.952 -0.827", "H -1.196 -0.082 3.129", "H -1.153 -0.360 1.588", "H 0.039 1.420 1.747", "H 0.202 2.974 1.597"], "saddle 1": ["O -1.189 -0.171 0.751", "Si -0.388 -1.280 -0.102", "O -1.035 -2.740 0.098", "O 1.194 -1.433 0.166", "C -0.701 -0.947 -2.046", "O -3.671 -3.056 0.022", "O 0.662 1.329 -1.476", "O -0.344 2.356 0.845", "O 2.803 0.695 0.088", "O 2.074 2.359 2.152", "H -0.902 0.780 0.830", "H -2.026 -2.869 0.077", "H 1.826 -0.664 0.174", "H -1.795 -1.043 -1.962", "H -0.596 -0.290 -2.935", "H -0.208 -1.874 -2.375", "H 2.079 1.962 3.038", "H -3.938 -3.951 -0.241", "H -4.081 -2.923 0.892", "H 0.225 1.887 -0.788", "H -0.057 0.075 -1.660", "H -0.946 3.075 1.090", "H 0.469 2.458 1.397", "H 3.758 0.592 -0.042", "H 2.680 1.295 0.863", "H 1.565 1.171 -1.109", "H 2.541 3.205 2.251"], "intermediate 1": ["O -1.335 -0.287 -0.368", "Si -0.295 -1.458 -0.360", "O -0.786 -2.930 -0.103", "O 1.223 -1.297 -0.709", "C 0.210 -1.051 2.637", "O -3.170 -3.585 0.521", "O 0.679 2.018 -3.044", "O 1.425 2.400 0.952", "O -0.774 2.093 -0.695", "O 2.340 0.861 -1.157", "H -0.338 2.148 -1.579", "H -1.755 -3.166 0.143", "H 1.708 -0.356 -0.907", "H 0.806 -1.924 2.329", "H 0.474 -0.170 2.032", "H 0.440 -0.824 3.688", "H 1.846 1.277 -1.904", "H -3.823 -3.306 -0.143", "H -3.461 -3.167 1.348", "H 0.342 1.439 -3.747", "H -0.864 -1.269 2.550", "H 1.382 1.954 1.813", "H 1.796 3.278 1.135", "H -1.089 0.755 -0.514", "H -0.052 2.292 -0.051", "H 0.936 2.841 -3.490", "H 2.135 1.433 -0.379"], "saddle 2": ["O -1.343 0.029 0.534", "Si -0.442 -1.230 0.809", "O -1.164 -2.614 1.031", "O 1.105 -1.189 0.976", "C -0.262 -1.772 -2.231", "O -3.683 -2.981 0.757", "O 1.626 1.755 -1.703", "O 1.347 2.613 2.253", "O -0.412 2.308 0.115", "O 2.526 0.742 0.661", "H 0.245 2.197 -0.611", "H -2.176 -2.733 0.921", "H 1.779 -0.265 0.827", "H -1.345 -1.776 -2.044", "H -0.084 -1.935 -3.304", "H 0.227 -2.583 -1.670", "H 2.310 1.100 -0.238", "H -4.007 -2.662 -0.102", "H -4.206 -2.496 1.416", "H 1.438 1.100 -2.395", "H 0.169 -0.797 -1.955", "H 1.053 2.307 3.127", "H 1.793 3.460 2.415", "H -0.951 0.997 0.358", "H 0.135 2.524 0.905", "H 2.116 2.466 -2.147", "H 2.202 1.434 1.293"], "intermediate 2": ["O -1.311 -0.258 -0.379", "Si -0.354 -1.469 -0.377", "O -0.825 -2.958 -0.105", "O 1.191 -1.411 -0.718", "C 0.311 -1.071 2.699", "O -3.255 -3.589 0.505", "O 0.607 2.050 -3.000", "O 1.381 2.412 0.907", "O -0.686 2.109 -0.703", "O 2.370 0.796 -1.186", "H -0.257 2.154 -1.613", "H -1.789 -3.177 0.131", "H 1.669 -0.513 -0.912", "H 0.927 -1.921 2.369", "H 0.557 -0.174 2.110", "H 0.525 -0.865 3.758", "H 1.878 1.221 -1.921", "H -3.892 -3.348 -0.187", "H -3.568 -3.131 1.303", "H 0.194 1.507 -3.692", "H -0.757 -1.313 2.594", "H 1.284 1.999 1.781", "H 1.706 3.311 1.078", "H -0.968 1.084 -0.560", "H 0.053 2.292 -0.043", "H 0.828 2.893 -3.428", "H 2.179 1.369 -0.411"], "held point 1": ["O 2.538 -2.325 0.331", "Si 1.411 -1.195 0.219", "O 1.771 -0.060 -0.824", "O 0.160 -1.318 1.098", "C 3.007 0.474 2.428", "O -0.884 -1.345 -2.244", "O -3.209 -1.320 -0.871", "O -1.670 2.320 0.251", "O -0.140 1.346 -1.810", "O -2.060 -0.161 1.085", "H -0.694 1.792 -1.124", "H 1.060 0.577 -1.182", "H -1.117 -0.611 1.103", "H 3.727 0.361 1.604", "H 2.093 0.969 2.068", "H 2.764 -0.509 2.857", "H -1.933 0.798 0.810", "H -0.839 -1.660 -3.160", "H -0.686 -0.385 -2.290", "H -3.504 -2.218 -0.653", "H 3.457 1.101 3.213", "H -2.487 2.794 0.022", "H -1.205 2.897 0.881", "H 3.343 -2.283 -0.213", "H 0.097 2.024 -2.461", "H -2.416 -1.430 -1.461", "H -2.582 -0.631 0.326"], "the products' complex": ["O 1.569 0.983 -0.532", "Si 0.983 1.564 0.857", "O 1.517 0.603 2.079", "O -0.657 1.561 0.968", "C -1.831 1.133 -2.374", "O 1.608 -2.143 2.029", "O -2.055 -0.801 1.266", "O 0.691 -1.287 -1.762", "O 1.453 3.117 1.029", "O -0.309 -2.428 0.379", "H 1.250 0.146 -0.950", "H 1.319 0.859 2.994", "H -1.163 2.151 0.387", "H -0.966 0.954 -3.029", "H -1.891 0.336 -1.619", "H -2.752 1.143 -2.975", "H 2.457 -2.462 1.684", "H 1.386 -1.803 -2.204", "H 1.686 -1.160 2.067", "H -1.628 0.084 1.176", "H -2.848 -0.765 0.708", "H 2.376 3.362 0.865", "H 0.050 -1.061 -2.457", "H 0.478 -2.363 1.050", "H 0.034 -2.040 -0.486", "H -1.048 -1.788 0.722", "H -1.710 2.105 -1.872"], "saddle 3": ["O -1.383 -0.433 0.434", "Si -0.696 -1.565 -0.488", "O -1.397 -3.004 -0.245", "O 0.880 -1.814 -0.316", "C -1.120 -1.197 -2.400", "O -0.132 -0.362 3.049", "O 0.465 0.982 -1.906", "O -0.749 2.128 0.257", "O 2.450 0.306 -0.135", "O 1.330 1.647 1.940", "H -1.217 0.552 0.346", "H -2.363 -3.090 -0.249", "H 1.530 -1.059 -0.218", "H -2.209 -1.200 -2.234", "H -1.032 -0.553 -3.301", "H -0.720 -2.159 -2.757", "H 0.865 0.958 2.480", "H -0.723 -0.462 2.276", "H -0.718 -0.134 3.787", "H -0.008 1.600 -1.302", "H -0.379 -0.256 -2.062", "H -1.378 2.832 0.474", "H -0.016 2.173 0.920", "H 3.417 0.235 -0.138", "H 2.196 0.828 0.669", "H 1.323 0.817 -1.449", "H 1.784 2.230 2.567"]}, "notes_on_the_results": {"doubts": ["For saddle 1: a further imaginary mode of 130i cm⁻¹ remained, though it was pushed along that mode and relaxed again."]}, "run_times": ["search by a learned potential (OrbMol-v2) plus a model of solvation (27 atoms): 964 s on 32 vCPUs (AMD EPYC).", "convergence of saddles, with the descents to their ends, by B3LYP-D4 in C-PCM water, in PySCF, 6 runs (27 atoms): 348 to 673 s each on 8 vCPUs (AMD EPYC, Intel Xeon).", "relaxation of the lowest candidates by B3LYP-D4 in C-PCM water, in PySCF, 5 runs (27 atoms): 73 to 582 s each on 8 vCPUs (AMD EPYC).", "vibrations by B3LYP-D4 in C-PCM water, in PySCF, 8 runs (27 atoms): 569 to 974 s each on 16 vCPUs (AMD EPYC, Intel Xeon).", "def2-TZVPD single points in PySCF, in four functionals in SMD water, and in ωB97M-V also in C-PCM and a vacuum, 14 runs (3 to 27 atoms): 18 to 1,067 s each on 4 vCPUs (AMD EPYC, Intel Xeon).", "search by a learned potential (OrbMol-v2) plus a model of solvation, 2 runs (11 to 16 atoms): 84 to 562 s each on 16 vCPUs (AMD EPYC).", "relaxation of the lowest candidates by B3LYP-D4 in C-PCM water, in PySCF, 5 runs (3 to 16 atoms): 17 to 140 s each on 4 vCPUs (AMD EPYC).", "vibrations by B3LYP-D4 in C-PCM water, in PySCF, 5 runs (3 to 16 atoms): 7 to 362 s each on 4 vCPUs (AMD EPYC).", "search by a learned potential (OrbMol-v2) plus a model of solvation, 3 runs (3 to 9 atoms): 10 to 208 s each on 4 vCPUs (AMD EPYC)."]}